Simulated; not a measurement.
{"compound": "Er(C9H15O2)3(bipy)", "formula": "C37H53ErN2O6", "g_per_mol": 789.1, "ligands_with_charges_guessed_from_their_bond_lengths": {"C9H15O2": "CC(C)C(=O)C=C([O-])C(C)C, bound by 2 O", "bipy": "c1ccnc(c1)-c1ccccn1, bound by 2 N"}, "crystal": "The start is a measured structure (at 293 K, P. Martin-Ramos et al., 2013, doi:10.1039/C3TC30686K; COD 7233509). As it's used here, it's in P-1 and is made of molecules, with 4 C37H53ErN2O6 in a primitive cell.", "method": "Plane-wave PAW DFT in VASP 6.6.1, at 520 eV, without spin–orbit coupling. rev-vdW-DF2 relaxed the crystal, with its cell and in its starting symmetry unless a mode at Γ proved clearly unstable, and the free molecule. r²SCAN-D4, r²SCAN+rVV10 and, in all but the dearest crystals, PBE0-D4 are single points on those structures. The compound is taken to stay this crystal and to evaporate whole: melting, other crystal forms, the loss of a ligand and decomposition weren't calculated, so a value doesn't show that it can be sublimed. Each molecule is in a cube that keeps it over 9 Å from its images, with a dipole correction. The crystal's k-mesh is 2×1×1 for its energies, in a primitive cell of 12.9×16.8×17.3 Å, and repeats over at least 10.5 Å for its relaxation. PBE0's exact exchange is cut off at 7 Å in both phases. No larger or smaller molecule was tried in the vapour. Its vibrations weren't calculated, so it has no vapour pressure, and the crystal's stability is untested.", "known_errors": ["In a check against measurements, rev-vdW-DF2 met our marks for enthalpies and temperatures, but missed our mark for changes between like compounds. They're mostly halides, carbonyls, cyclopentadienyls and β-diketonates, with no amide or alkoxide. Some vibrations, single points and gases' shapes were redone after its first scores.", "On 69 measured crystals the enthalpy's mean error was 13% in rev-vdW-DF2, 13% in r²SCAN-D4, 19% in r²SCAN+rVV10 and 11% in PBE0-D4, with biases of +8%, +3%, +17% and +3%. Part of that is the measurements', as two of one compound differ by 13% on average, in the 39 that have several. In rev-vdW-DF2 the change between 92 like pairs was off by 14 kJ/mol (81% of its mean size), with the right sign in 40 of the 53 changes of 10 kJ/mol or more.", "On 29, the kelvins at which a measured pressure is reached were off by 8%, 12%, 8% and 12%, in that order of methods, and the pressures by a mean 1.0, 1.6, 1.0 and 1.7 powers of ten. For the 16 metal-organics, hypothetical packings included, log10 of the calculated pressure over the measured one averaged +1.2, +1.9, +0.1 and +2.4, and 9 M(acac)3's entropies of sublimation were 12 to 20% too high, which r²SCAN+rVV10's high enthalpies offset.", "Hypothetical packings were off by 24% in 25 enthalpies and 15% in 6 temperatures, in rev-vdW-DF2. The worst temperature, ZrBr4's, was off by -44%.", "A second DFT program, our DFT code, repeated 44 early crystals' static energies on the same structures. It differed by a mean 1.5% in r²SCAN+rVV10, but was always lower in rev-vdW-DF2: by 4 to 7% for compounds with carbon, and by up to 18% for halides.", "In small crystals, 680 eV (six tested) or finer grids (five) moved the static energies by 0.6% at most. Another 3 Å on the least vacuum and the mesh's least repeat (eleven) moved them by up to 0.3%, or 2% in SbI3. A larger cell for the vibrations moved six crystals' entropies by up to 1.6%, and their lowest optical modes by up to 7%, but in 39 whose first cell had forces of over 0.04 eV/Å it moved the entropy by up to 6%, and in 17 of those a low mode by 10 to 58%. ", "For a random 30 early molecules of over 35 atoms, a longer search of the gas's shapes, from another seed, gained at most 0.6 kJ/mol (0.3% of the static energy). "], "spin": {"net_unpaired_electrons": "0", "about": "No other spin of the crystal's own molecule was calculated. The 4f shell of Er is held in the core, and isn't counted."}, "sublimation": [{"change": "Er(C9H15O2)3(bipy), crystal → Er(C9H15O2)3(bipy), gas", "static_energy_kJ_per_mol": {"rev-vdW-DF2": 190.5, "r²SCAN-D4": 170.5, "r²SCAN+rVV10": 199.3, "PBE0-D4": 163.0, "range": "36.3 kJ/mol, 20% of their mean size"}, "enthalpy_at_298_K_kJ_per_mol_guessed_as_2RT_less": {"rev-vdW-DF2": 185.5, "r²SCAN-D4": 165.5, "r²SCAN+rVV10": 194.3, "PBE0-D4": 158.0, "range": "36.3 kJ/mol, 21% of their mean size"}}], "parts_of_the_first_static_energy_kJ_per_mol": {"parting_the_rigid_molecules_in_rev-vdW-DF2": 213.4, "their_relaxing_in_the_gas_in_rev-vdW-DF2": -22.9, "the_D4_term_of_r²SCAN-D4": 123.3, "the_D4_term_of_PBE0-D4": 199.1}, "in_rev-vdW-DF2": {"mean_bonds_Å": {"measured": {"Er–O": 2.291, "Er–N": 2.554}, "relaxed_crystal": {"Er–O": 2.296, "Er–N": 2.545}, "gas": {"Er–O": 2.286, "Er–N": 2.542}}, "crystal": {"density_g_per_cm3": 1.406, "short_contacts_between_molecules_Å": {"O···H": 2.33, "C···H": 2.63, "H···H": 2.15, "Er···C": 4.2}, "space_group": "P-1", "hall_symbol": "-P 1", "cell_Å_and_degrees": [12.915, 16.77, 17.291, 91.251, 92.638, 94.36], "fractional_sites": "Er 0.1591 0.1614 0.8408; Er 0.6386 0.3330 0.3337; O 0.1918 0.1668 0.7109; O 0.3380 0.1912 0.8345; O 0.0498 0.2521 0.7943; O 0.1899 0.2733 0.9191; O 0.0332 0.1458 0.9295; O 0.0349 0.0706 0.7864; O 0.6044 0.3034 0.2026; O 0.7957 0.3401 0.2789; O 0.4755 0.3734 0.3115; O 0.5703 0.3455 0.4519; O 0.5475 0.2100 0.3365; O 0.7418 0.2542 0.4070; N 0.2424 0.0298 0.8297; N 0.2394 0.1091 0.9653; N 0.6576 0.4710 0.2770; N 0.7509 0.4417 0.4121; C 0.3422 0.8889 0.8109; C 0.3509 0.0692 0.0990; C 0.2802 0.9167 0.7507; C 0.2827 0.1295 0.1014; C 0.3523 0.9323 0.8809; C 0.3607 0.0280 0.0293; C 0.3751 0.1674 0.7027; C 0.0451 0.3497 0.8962; C 0.8899 0.0698 0.8663; C 0.2324 0.9875 0.7627; C 0.2295 0.1478 0.0330; C 0.3010 0.0026 0.8889; C 0.3022 0.0483 0.9632; C 0.2723 0.1638 0.6710; C 0.4027 0.1826 0.7815; C 0.0074 0.3097 0.8268; C 0.1343 0.3299 0.9390; C 0.9398 0.1145 0.9289; C 0.9402 0.0490 0.7992; C 0.1847 0.2179 0.5523; C 0.2059 0.0700 0.5624; C 0.5456 0.2760 0.8417; C 0.5428 0.1281 0.8656; C 0.8239 0.2655 0.7844; C 0.9304 0.3608 0.7036; C 0.2882 0.3955 0.0167; C 0.1133 0.4483 0.0345; C 0.8822 0.2136 0.0260; C 0.9349 0.0792 0.0678; C 0.9282 0.9149 0.7310; C 0.8818 0.0388 0.6597; C 0.2544 0.1546 0.5831; C 0.5181 0.1919 0.8067; C 0.9083 0.3353 0.7861; C 0.1705 0.3745 0.0150; C 0.8825 0.1251 0.0029; C 0.8805 0.9958 0.7369; C 0.6859 0.6156 0.2011; C 0.8881 0.5530 0.4944; C 0.6102 0.5567 0.1741; C 0.8541 0.4813 0.5278; C 0.7466 0.6014 0.2673; C 0.8519 0.5683 0.4196; C 0.7613 0.3447 0.1430; C 0.3894 0.3582 0.4292; C 0.6284 0.1432 0.4402; C 0.5995 0.4853 0.2134; C 0.7867 0.4271 0.4841; C 0.7294 0.5285 0.3048; C 0.7812 0.5121 0.3803; C 0.6550 0.3188 0.1421; C 0.8270 0.3473 0.2103; C 0.3928 0.3722 0.3495; C 0.4792 0.3490 0.4769; C 0.5454 0.1554 0.3870; C 0.7242 0.1896 0.4438; C 0.5778 0.3888 0.0290; C 0.4957 0.2542 0.0673; C 0.9895 0.2829 0.2417; C 0.9889 0.4343 0.2422; C 0.3025 0.4762 0.2755; C 0.2803 0.3308 0.2323; C 0.4848 0.4368 0.5936; C 0.5541 0.3007 0.6035; C 0.4626 0.0251 0.3315; C 0.3509 0.1381 0.3623; C 0.8560 0.2242 0.5533; C 0.9023 0.1404 0.4393; C 0.5969 0.3067 0.0628; C 0.9444 0.3552 0.2035; C 0.2942 0.3892 0.3022; C 0.4715 0.3491 0.5645; C 0.4486 0.0969 0.3861; C 0.8151 0.1608 0.4922; H 0.3815 0.8340 0.8030; H 0.3956 0.0538 0.1511; H 0.2695 0.8840 0.6953; H 0.2717 0.1628 0.1550; H 0.3984 0.9105 0.9294; H 0.4125 0.9797 0.0268; H 0.4376 0.1632 0.6629; H 0.0020 0.3986 0.9170; H 0.8095 0.0464 0.8718; H 0.1823 0.0117 0.7178; H 0.1764 0.1953 0.0310; H 0.1106 0.2139 0.5817; H 0.1681 0.2092 0.4894; H 0.2225 0.2786 0.5626; H 0.1917 0.0626 0.4993; H 0.1307 0.0596 0.5898; H 0.2571 0.0238 0.5818; H 0.4919 0.2871 0.8877; H 0.5385 0.3225 0.7981; H 0.6257 0.2817 0.8671; H 0.5214 0.0675 0.8412; H 0.4986 0.1362 0.9180; H 0.6266 0.1331 0.8822; H 0.7522 0.2828 0.7543; H 0.8054 0.2469 0.8432; H 0.8512 0.2134 0.7537; H 0.8575 0.3745 0.6727; H 0.9631 0.3115 0.6721; H 0.9858 0.4139 0.7033; H 0.3066 0.4418 0.9741; H 0.3297 0.3428 0.0024; H 0.3166 0.4193 0.0744; H 0.1245 0.4939 0.9900; H 0.1445 0.4753 0.0904; H 0.0293 0.4342 0.0394; H 0.8440 0.2480 0.9806; H 0.9626 0.2404 0.0357; H 0.8409 0.2202 0.0797; H 0.9289 0.0142 0.0557; H 0.8993 0.0901 0.1234; H 0.0181 0.0995 0.0744; H 0.0110 0.9237 0.7183; H 0.8882 0.8767 0.6844; H 0.9226 0.8826 0.7857; H 0.9626 0.0555 0.6448; H 0.8408 0.0940 0.6629; H 0.8440 0.0002 0.6126; H 0.3308 0.1627 0.5567; H 0.5638 0.1832 0.7552; H 0.8815 0.3865 0.8191; H 0.1550 0.3296 0.0603; H 0.8014 0.0998 0.9924; H 0.7993 0.9855 0.7540; H 0.6972 0.6721 0.1713; H 0.9423 0.5966 0.5263; H 0.5601 0.5655 0.1229; H 0.8800 0.4671 0.5865; H 0.8052 0.6478 0.2893; H 0.8772 0.6241 0.3926; H 0.7970 0.3535 0.0875; H 0.3149 0.3601 0.4566; H 0.6201 0.0915 0.4776; H 0.5408 0.4374 0.1952; H 0.7586 0.3697 0.5068; H 0.6504 0.4274 0.0279; H 0.5226 0.4197 0.0635; H 0.5442 0.3814 0.9694; H 0.5095 0.1951 0.0901; H 0.4556 0.2452 0.0097; H 0.4429 0.2815 0.1065; H 0.9563 0.2264 0.2137; H 0.9706 0.2816 0.3031; H 0.0745 0.2856 0.2379; H 0.9682 0.4362 0.3035; H 0.9575 0.4858 0.2132; H 0.0743 0.4407 0.2403; H 0.3730 0.4878 0.2425; H 0.3069 0.5192 0.3248; H 0.2347 0.4879 0.2375; H 0.2154 0.3458 0.1931; H 0.2648 0.2688 0.2509; H 0.3521 0.3338 0.2001; H 0.4839 0.4403 0.6572; H 0.4234 0.4723 0.5694; H 0.5600 0.4647 0.5763; H 0.6324 0.3288 0.5945; H 0.5510 0.2391 0.5796; H 0.5431 0.2986 0.6662; H 0.3932 0.9823 0.3302; H 0.5309 0.9931 0.3492; H 0.4738 0.0460 0.2722; H 0.3569 0.1604 0.3031; H 0.3406 0.1900 0.4006; H 0.2817 0.0957 0.3638; H 0.9199 0.2023 0.5893; H 0.7947 0.2400 0.5919; H 0.8859 0.2790 0.5249; H 0.9307 0.1941 0.4086; H 0.8755 0.0937 0.3956; H 0.9679 0.1185 0.4737; H 0.6492 0.2773 0.0241; H 0.9617 0.3553 0.1416; H 0.2269 0.3803 0.3393; H 0.3931 0.3236 0.5783; H 0.4416 0.0743 0.4456; H 0.7869 0.1061 0.5216"}, "gas": {"Er(C9H15O2)3(bipy)": {"search": "The learned potential OrbMol-v2 relaxed 40 shaken starts, with any groups turned, and no other isomer tried. DFT relaxed the shape that it has in the crystal's start, and the potential's lowest. The second ended lower, by 5.5 kJ/mol.", "ligand_atoms_at_bonding_distance": "Er has 2 N and 6 O", "dipole_D": 5.98, "structure_Å": "Er 0.024 0.038 0.052; O 1.835 -1.244 0.577; O -0.746 -2.144 0.138; O 0.922 1.129 1.828; O -1.642 0.082 1.606; O -0.844 2.127 -0.333; O 1.693 1.203 -0.973; N 0.452 -1.039 -2.219; N -1.963 -0.173 -1.509; C 0.951 -2.610 -4.462; C -4.280 -0.640 -2.977; C 1.996 -2.215 -3.630; C -4.324 0.124 -1.813; C -0.345 -2.199 -4.160; C -3.059 -1.158 -3.399; C 1.146 -3.519 0.566; C -0.794 1.315 3.458; C 1.057 3.485 -0.767; C 1.697 -1.428 -2.519; C -3.137 0.334 -1.113; C -0.566 -1.406 -3.026; C -1.908 -0.907 -2.640; C 2.089 -2.487 0.728; C -0.218 -3.295 0.286; C 0.503 1.546 2.956; C -1.783 0.586 2.775; C -0.305 3.276 -0.477; C 1.976 2.448 -1.018; C 3.877 -2.152 2.440; C 4.484 -2.389 -0.002; C -2.303 -4.370 1.162; C -1.703 -4.545 -1.287; C 1.704 3.726 3.126; C 2.821 1.596 3.910; C -4.294 0.711 2.573; C -3.187 -1.170 3.845; C -1.998 4.417 0.980; C -2.216 4.479 -1.539; C 3.815 2.158 -2.702; C 4.332 2.301 -0.229; C 3.525 -2.834 1.111; C -1.159 -4.488 0.148; C 1.495 2.354 3.787; C -3.115 0.319 3.469; C -1.240 4.474 -0.352; C 3.420 2.793 -1.364; H 1.139 -3.231 -5.339; H -5.186 -0.829 -3.555; H 3.027 -2.509 -3.831; H -5.257 0.554 -1.447; H -1.171 -2.499 -4.803; H -3.009 -1.749 -4.313; H 1.480 -4.549 0.705; H -1.036 1.701 4.450; H 1.411 4.514 -0.854; H 2.472 -1.082 -1.832; H -3.105 0.923 -0.196; H 3.768 -1.062 2.340; H 4.915 -2.379 2.729; H 3.211 -2.488 3.250; H 5.526 -2.615 0.272; H 4.396 -1.302 -0.161; H 4.262 -2.901 -0.953; H -2.857 -3.434 0.989; H -1.923 -4.354 2.195; H -3.000 -5.217 1.062; H -0.889 -4.630 -2.024; H -2.274 -3.628 -1.506; H -2.375 -5.409 -1.412; H 2.453 4.312 3.683; H 0.768 4.306 3.097; H 2.054 3.596 2.090; H 3.547 2.181 4.497; H 3.241 1.413 2.910; H 2.682 0.621 4.403; H -4.299 0.089 1.664; H -4.238 1.769 2.271; H -5.247 0.554 3.101; H -2.367 -1.451 4.523; H -3.108 -1.787 2.937; H -4.143 -1.399 4.343; H -1.308 4.429 1.838; H -2.585 3.488 1.039; H -2.683 5.274 1.072; H -1.681 4.547 -2.499; H -2.909 5.331 -1.467; H -2.806 3.549 -1.541; H 3.719 1.063 -2.643; H 4.859 2.402 -2.953; H 3.170 2.513 -3.521; H 4.201 1.217 -0.086; H 4.090 2.797 0.724; H 5.389 2.503 -0.466; H 3.598 -3.929 1.231; H -0.585 -5.409 0.350; H 1.064 2.505 4.793; H -3.147 0.923 4.392; H -0.631 5.395 -0.387; H 3.506 3.890 -1.446"}}}, "run_times": ["r²SCAN single point on a molecule, to choose its spin, in VASP (99 atoms): 122 s on 32 vCPUs (AMD EPYC).", "rev-vdW-DF2 relaxation of a crystal and its cell in VASP, 2 runs (396 atoms): 2,891 to 11,088 s each on 32 vCPUs (AMD EPYC, Intel Xeon).", "single points on a crystal, up to r²SCAN+rVV10, in VASP (396 atoms): 7,040 s on 32 vCPUs (AMD EPYC).", "single points on a crystal, up to PBE0, in VASP (396 atoms): 9,470 s on 32 vCPUs (Intel Xeon).", "rev-vdW-DF2 single point on a molecule in its crystal's shape, in VASP, 2 runs (99 atoms): 175 to 199 s each on 32 vCPUs (AMD EPYC, Intel Xeon).", "a search of a molecule's shapes, with the learned potential OrbMol-v2 (99 atoms): 1,107 s on 8 vCPUs (AMD EPYC).", "rev-vdW-DF2 relaxation of a molecule in VASP, 2 runs (99 atoms): 1,413 to 3,260 s each on 32 vCPUs (AMD EPYC, Intel Xeon).", "single points on a molecule, up to r²SCAN+rVV10, in VASP (99 atoms): 1,086 s on 32 vCPUs (Intel Xeon).", "single points on a molecule, up to PBE0, in VASP (99 atoms): 1,970 s on 32 vCPUs (Intel Xeon)."]}